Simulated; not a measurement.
{"formula": "AgHgNiF6", "space_group": "C2/c", "property": "effective masses", "method": {"name": "r²SCAN+U without spin–orbit coupling or phonons, as the bare bands' conductivity masses, averaged over each edge's carriers at 300 K", "program": "The DFT code and BoltzTraP2 26.3.1"}, "notes": ["A carrier's mass is the harmonic mean over directions.", "The distance to the next band is the least at one k-point, among the states within 0.1 eV of the edge.", "Spin–orbit coupling on its heavy atoms can change the masses markedly.", "The moments are held in their order, which a real crystal may have lost at 300 K. Another order, even of nearly the same energy, can halve or double a heavy mass.", "Values are capped at 50 mₑ. A heavier mass is only rough, and the interpolation's noise can make it far too light.", "These masses can depend strongly on the U, and with the same U two codes differed by a quarter in one of our tests. Real carriers in such a crystal may hop as small polarons, which are left out.", "The remaining notes are on the crystal's structure and ground state.", "r²SCAN+U can choose the wrong magnetic order, or give one to a crystal that really has none."], "caution": "Some of these results are doubtful; see the notes after them.", "values": {"electron_mass_mₑ": 2.8, "electron_masses_by_direction_mₑ": {"at 20° from [10−1]": 1.1, "at 8° from [101]": 8.2, "along b": "over 50"}, "electron_density_of_states_mass_mₑ": 6.4, "effective_density_of_conduction_states_at_300_K_per_cm3": 4e+20, "distance_to_the_next_conduction_band_of_its_spin_eV": 0.13, "hole_mass_mₑ": 6.9, "hole_masses_by_direction_mₑ": {"at 25° from [101]": 4.1, "at 3° from [10−1]": 8.7, "along b": 13}, "hole_density_of_states_mass_mₑ": 5.0, "effective_density_of_valence_states_at_300_K_per_cm3": 2.8e+20, "distance_to_the_next_valence_band_of_its_spin_eV": 0.01}, "structure": {"cell": {"a": 5.383, "b": 10.283, "c": 9.017, "beta": 90.42}, "sites": [["Ag", "4a", 0, 0, 0], ["Hg", "4e", 0, 0.3223, 0.25], ["Ni", "4e", 0, 0.6494, 0.25], ["F", "8f", 0.1559, 0.2057, 0.6369], ["F", "8f", 0.1768, 0.487, 0.6348], ["F", "8f", 0.2036, 0.1445, 0.1161]], "relaxed_in": "r²SCAN+U (U = 2.4 eV on Ni)", "starting_structure": "a calculated one from the Alexandria database"}, "ground_state": {"method": "r²SCAN+U", "program": "dft", "energy_above_hull_meV_per_atom": 55, "magnetic_order": "antiferromagnetic", "kind_of_order_is_decided_in_this_method": false}, "notes_on_the_results": {"notes": ["Electrons: 1.07 mₑ at 20° from [10−1], 8.16 at 8° from [101] and 3300 along b, with a harmonic mean of 2.85. Their density-of-states mass, with all bands and valleys, is 6.36 mₑ. At the edge's own wavevector, the next band of its spin lies 0.33 eV higher. Among the states within 0.1 eV of the edge, that vertical distance falls to about 0.13 eV.", "The gap of these bands, 0.95 eV, is well under HSE06's, 2.25, but HSE06 can overstate the gaps of such compounds, so either may be the nearer.", "The magnetic cell is twice as large as the crystal's primitive cell. That folds the bands, so the next band can be the same one, brought from another wavevector.", "The remaining notes are on the crystal's structure and ground state.", "The crystal's relaxation began in space group P-31c with 18 atoms in the primitive cell, and didn't keep that symmetry.", "The magnetic order is undecided, since the lowest states are too close to rank with confidence.", "The gap depends on the order: in r²SCAN+U and on the same k-points, another state, with a net moment of 1.0 μB per formula unit, has a gap that is 0.09 eV narrower.", "The crystal has moments on Ag, which has no U, and in our tests on such compounds the gap in r²SCAN+U was typically a third of HSE06's."], "on_the_method": {"known_error": "We have no test on magnets or on bands as narrow as its holes', whose masses depend strongly on the functional and the U, and whose real carriers often hop as small polarons."}}, "run_times": {"this_property": ["r²SCAN+U single point with band energies, 11 runs (36 atoms, 84 k-points, spin-polarised): from 16 s (bands at 1 k-point) to 6.2 min (bands at 160 k-points) on 16 vCPUs, summing to 25 min.", "BoltzTraP2, band interpolation and Boltzmann transport (36 atoms, 18 bands, 653 irreducible k-points): 22 s on 4 vCPUs (AMD EPYC).", "Together these used 6.8 vCPU-hours."]}}